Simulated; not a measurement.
{"formula": "CoSc7Br12", "space_group": "R-3", "property": "electric field gradients and quadrupole couplings", "method": {"name": "r²SCAN+rVV10", "program": "dft", "known_error": "In our tests on 74 crystals, 83 quadrupole couplings of various elements lay typically 10% from the measured ones, and within 25% four times in five, though small ones can be far off."}, "notes": ["The gradients are for atoms at rest. Vzz is the tensor's principal value of largest size. A coupling is the size of eQVzz/h, for the isotope's tabulated quadrupole moment Q (Stone, IAEA, INDC(NDS)-0833, 2021). A site's number counts its element's sites in the structure's order."], "caution": "Some of these results are doubtful; see the notes after them.", "values": {"sites": {"Co": {"Vzz_1e21_V_per_m2": -1.7, "asymmetry": 0.0, "isotope": "59Co", "quadrupole_coupling_size_MHz": 17.3, "highest_NQR_line_MHz": 3.71}, "Sc1": {"Vzz_1e21_V_per_m2": 0.52, "asymmetry": 0.0, "isotope": "45Sc", "quadrupole_coupling_size_MHz": 2.76, "highest_NQR_line_MHz": 0.592}, "Sc2": {"Vzz_1e21_V_per_m2": -3.89, "asymmetry": 0.39, "isotope": "45Sc", "quadrupole_coupling_size_MHz": 20.7, "highest_NQR_line_MHz": 4.36}, "Br1": {"Vzz_1e21_V_per_m2": -12.7, "asymmetry": 0.95, "Vzz_axis": "at 88° to its shortest bond (to Sc)", "isotope": "79Br", "quadrupole_coupling_size_MHz": 94.6, "highest_NQR_line_MHz": 53.9}, "Br2": {"Vzz_1e21_V_per_m2": 4.97, "asymmetry": 0.77, "Vzz_axis": "at 16° to its shortest bond (to Sc)", "isotope": "79Br", "quadrupole_coupling_size_MHz": 37.1, "highest_NQR_line_MHz": 20.3}}}, "structure": {"cell": {"a": 13.754, "c": 9.57}, "sites": [["Co", "3a", 0, 0, 0], ["Sc", "3b", 0, 0, 0.5], ["Sc", "18f", 0.0444, 0.1609, 0.8593], ["Br", "18f", 0.0198, 0.5874, 0.6587], ["Br", "18f", 0.0501, 0.1761, 0.3383]], "relaxed_in": "r²SCAN+rVV10", "starting_structure": "a calculated one from the Materials Project"}, "ground_state": {"method": "r²SCAN+rVV10", "program": "dft", "energy_above_hull_meV_per_atom": 0, "magnetic_order": "none"}, "notes_on_the_results": {"notes": ["By Löwdin's projections, Br1's p orbital along the axis of Vzz holds 1.90 electrons, and the two across it 1.79 each on average; Br2's p orbital along the axis of Vzz holds 1.77 electrons, and the two across it 1.81 each on average. These counts move charge from anions to cations, so they compare only between sites with like neighbours, and to about 0.03 electron. In our tests an imbalance of under 0.2 electron followed the gradient poorly.", "Where the asymmetry is near 1, Vzz's sign and axis say little.", "The remaining notes are on the crystal's structure and ground state.", "In r²SCAN+rVV10, a gap as narrow as this crystal's is often half the real one, or less."]}, "run_times": {"this_property": ["r²SCAN+rVV10 single point with electric field gradients (20 atoms, 100 k-points): 16 s on 16 vCPUs (AMD EPYC).", "r²SCAN+rVV10 single point (20 atoms, 100 k-points): 15 s on 16 vCPUs (AMD EPYC).", "Together these used 8.3 vCPU-minutes."]}}